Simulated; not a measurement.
{"formula": "MnIn5I7", "space_group": "Cm", "property": "orbital make-up of the electronic states", "method": {"name": "r²SCAN+U+rVV10 (U = 1.7 eV on Mn), with Löwdin's projections of the states", "program": "our DFT code", "known_error": "In our tests on eleven compounds of Cr to Ni, VASP's U, which acts on other orbitals than our DFT code's, gave the d states 1 to 9 points more of the valence edge, in one made the lowest empty state another band's, and moved the d states' centre up by up to 0.4 eV and the anion's p down by up to 0.6 in the five where those were compared, while another choice of orbitals often changes a share by 10 to 60% of itself."}, "notes": ["Our DFT code projects the states on free atoms' orbitals, made orthogonal by Löwdin's method, and our own script averages over energy, so counts and shares are approximate.", "A shell's centre is the mean energy of the middle 80% of its filled states, over all its element's atoms, and its marks are the means around their 10% and 90% points. Its count includes its share of the bonds, so a formally empty shell has one too.", "Energies are from the valence-band top, and states are counted down to −12 eV, or −17 for In 5s, In 5p and I 5p. A shell may have gaps between its marks, so its centre is a mean and needn't be a level. Weight in a distant band can pull a mark far out, and the centre too.", "The U lowers the filled states of the shell that it acts on and raises the empty ones, so these figures depend on its size.", "The shares of the highest filled and the lowest empty state are means over any states that are degenerate with them. Those within 0.3 eV can differ, since a flatter band nearby can outweigh that state.", "The rest of the states lies in shells that aren't named, such as most elements' outer s, or in no orbital, as between the atoms. Most metals' empty p shells aren't projected on, so their neighbours' counts and shares take in part of that weight.", "These states are calculated without spin–orbit coupling, which would split I 5p and In 5p.", "The remaining notes are on the crystal's structure and ground state.", "In our tests on five chlorides and bromides, the gap in r²SCAN with a U was up to 1.5 eV too narrow.", "With spin–orbit coupling a gap in r²SCAN+U+rVV10 is usually too narrow, so it needn't be nearer the real one than the gap without.", "r²SCAN+U+rVV10 can choose the wrong magnetic order, or give one to a crystal that really has none."], "caution": "The crystal's structure or ground state is in some doubt; see the notes after the results.", "values": {"filled_shells": {"Mn 3d": {"electrons_per_atom": 5.2, "centre_eV": -4.7, "lower_mark_eV": -5.2, "upper_mark_eV": -2.5}, "In 5s": {"electrons_per_atom": 1.8, "centre_eV": -3.3, "lower_mark_eV": -5.4, "upper_mark_eV": -0.6}, "In 5p": {"electrons_per_atom": 1.1, "centre_eV": null, "lower_mark_eV": null, "upper_mark_eV": -1.1}, "I 5p": {"electrons_per_atom": 5.3, "centre_eV": -2.45, "lower_mark_eV": -4.5, "upper_mark_eV": -1.0}}, "shares_within_0.3_eV_of_the_valence_band_top_percent": {"I 5p": 52, "In 5s": 41, "In 5p": 6, "the rest": 1}, "shares_within_0.3_eV_of_the_conduction_band_bottom_percent": {"In 5p": 79, "I 5p": 6, "Mn 3d": 4, "In 5s": 3, "the rest": 8}, "shares_of_the_highest_filled_state_percent": {"I 5p": 52, "In 5s": 42, "In 5p": 4, "the rest": 1}, "shares_of_the_lowest_empty_state_percent": {"In 5p": 83, "I 5p": 5, "Mn 3d": 4, "the rest": 7}, "other_spins_edge_below_the_valence_band_top_eV": 0.03, "other_spins_edge_above_the_conduction_band_bottom_eV": 0.06, "top_and_bottom_have_opposite_spins": true}, "structure": {"cell": {"a": 11.931, "b": 10.408, "c": 8.992, "beta": 102.19}, "sites": [["Mn", "2a", 0, 0, 0], ["In", "2a", -0.0135, 0, 0.5014], ["In", "4b", 0.1684, 0.3222, 0.9582], ["In", "4b", 0.1998, 0.216, 0.4608], ["I", "2a", 0.2051, 0, 0.9123], ["I", "2a", 0.7203, 0, 0.3196], ["I", "2a", 0.8258, 0, 0.7507], ["I", "4b", 0.5011, 0.1948, 0.6261], ["I", "4b", 0.4697, 0.2816, 0.1526]], "relaxed_in": "r²SCAN+U+rVV10 (U = 1.7 eV on Mn)", "starting_structure": "a calculated one from the Alexandria database"}, "ground_state": {"method": "r²SCAN+U+rVV10", "program": "our DFT code", "energy_above_hull_meV_per_atom": 108, "magnetic_order": "ferromagnetic", "kind_of_order_is_decided_in_this_method": false}, "notes_on_the_results": {"notes": ["Part of In 5p lies far down, among the s bands, which pull its lower mark down to −12.6 eV, and can pull its centre too, which comes out at −3.88 eV, so neither is given as a value.", "The remaining notes are on the crystal's structure and ground state.", "The crystal's relaxation moved far from the starting structure.", "The magnetic order is undecided, since the lowest states are too close to rank with confidence. The spins lie 7.9 Å or more apart and hardly couple, so they would be paramagnetic at all but the lowest temperatures."]}, "run_times": {"this_property": ["Our DFT code, r²SCAN+U+rVV10 single point with density of states (13 atoms, 48 k-points, 7×7×7 k-mesh for the density of states, spin-polarised): 5.2 min on 16 vCPUs (Intel Xeon)."]}}